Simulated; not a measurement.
{"formula": "C10H11ClN3O4P", "space_group": "P-1", "property": "relaxed structure and formation energy", "method": {"name": "r²SCAN+rVV10", "program": "dft", "known_error": "On molecular and organic crystals with hydrogen in our tests, none with a Hubbard U, it put 14 formation energies 0.1 eV per atom below their measured enthalpies, and made volumes 5% too small, on average. Its competing phases and elements may have used any of our builds. Put on one zero, their energies agreed within 0.13 meV per atom in nine of ten, but about one magnetic run in fifty ended in another state."}, "notes": ["The hull is built from a list of measured and predicted phases of these elements, in the same method. Most of those were relaxed by a learned potential and then loosely by DFT, which in a few left the potential's cell as it was.", "The formation energy leaves out zero-point energy, which matters with so much hydrogen, and in our tests those of compounds rich in N–H bonds lay 0.06 to 0.19 eV per atom below their measured enthalpies.", "The cohesive energy is relative to free atoms, and not to free molecules.", "An organic compound can lie far above the hull and still keep, since its bonds change only over high barriers.", "The groups are judged by their atoms' distances, and leave out bonds to metals.", "A label such as C1 counts that element's sites, in the structure's order.", "The formation energy is relative to graphite, H₂ molecules, black P (measured enthalpies usually start from red P or else from white P, which lies higher), O₂ molecules, N₂ molecules and Cl₂ molecules.", "Our list of phases has no other structure of this formula, so none was compared.", "In a crystal of molecules, the gap in r²SCAN+rVV10 was typically 35 to 45% narrower than by G₀W₀ in our tests."], "values": {"formation_energy_eV_per_atom": -0.332, "energy_above_hull_meV_per_atom": 351, "cohesive_energy_eV_per_atom": 4.78, "band_gap_eV": 2.81, "gap_is_direct": false, "least_direct_gap_eV": 2.96, "density_g_per_cm3": 1.6, "volume_Å3_per_atom": 10.52, "magnetic_order": "none", "covalent_groups_of_non_metals_per_formula_unit": {"C10H11ClN3O4P": 1}, "dimensions_of_bonding": 0, "is_polar": false, "nearest_neighbours_Å": {"H–N": 1.03, "C–H": 1.08, "N–N": 1.12, "C–O": 1.25, "C–N": 1.31, "C–C": 1.38, "P–O": 1.47, "C–Cl": 1.74}, "neighbours": {"C1": "1 N at 1.38 Å and 2 C at 1.40 and 1.42 Å", "C2, C5 and C6": "1 H at 1.08 Å and 2 C at 1.38 to 1.40 Å (C–C–C 118 to 123°)", "C3": "3 C (1 at 1.40, 1 at 1.42 and 1 at 1.48 Å)", "C4 and C7": "3 H at 1.09 Å and 1 O at 1.45 to 1.46 Å", "C8": "2 C at 1.38 and 1.39 Å (122° apart) and 1 Cl at 1.74 Å", "C9": "1 O at 1.25 Å and 2 C at 1.44 and 1.48 Å", "C10": "1 H at 1.08 Å, 1 N at 1.31 Å and 1 C at 1.44 Å (N–C–C 115°)", "H1, H2, H3, H4, H6, H7, H8, H9, H10 and H11": "1 C at 1.08 to 1.09 Å", "H5": "1 N at 1.03 Å, facing 1 O at 1.69 Å (N–H···O 142°)", "P": "3 O (1 at 1.47, 1 at 1.57 and 1 at 1.58 Å) and 1 N at 1.65 Å", "O1 and O3": "1 C at 1.45 to 1.46 Å and 1 P at 1.57 to 1.58 Å (C–O–P 116°)", "O2": "1 P at 1.47 Å", "O4": "1 C at 1.25 Å", "N1": "1 H at 1.03 Å, 1 C at 1.38 Å and 1 P at 1.65 Å (C–N–P 129°)", "N2": "1 N at 1.12 Å", "N3": "1 N at 1.12 Å and 1 C at 1.31 Å (N–N–C 176°)", "Cl": "1 C at 1.74 Å"}, "lowest_mixture_of_other_formulas": [{"formula": "C", "share_of_atoms": 0.333}, {"formula": "NH4H2PO4", "space_group": "Fdd2", "share_of_atoms": 0.267, "formation_energy_eV_per_atom": -1.296, "structure_is_from": "the Materials Project"}, {"formula": "NH4Cl", "space_group": "P-43m", "share_of_atoms": 0.2, "formation_energy_eV_per_atom": -0.706, "structure_is_from": "the Materials Project"}, {"formula": "(NH4)2HPO4", "space_group": "P2_1/c", "share_of_atoms": 0.178, "formation_energy_eV_per_atom": -1.097, "structure_is_from": "the Materials Project"}, {"formula": "N2", "space_group": "P4_2/mnm", "share_of_atoms": 0.022, "formation_energy_eV_per_atom": -0.047, "structure_is_from": "the Materials Project"}], "energy_above_that_mixture_meV_per_atom": 351}, "structure": {"cell": {"a": 5.58, "b": 8.869, "c": 13.491, "alpha": 107.01, "beta": 93.35, "gamma": 96.72}, "sites": [["C", "2i", 0.0116, 0.2458, 0.2618], ["C", "2i", 0.0167, 0.9783, 0.2718], ["C", "2i", 0.0969, 0.9159, 0.7676], ["C", "2i", 0.1284, 0.3244, 0.6047], ["C", "2i", 0.2277, 0.0255, 0.3385], ["C", "2i", 0.2244, 0.2951, 0.3298], ["C", "2i", 0.322, 0.4185, 0.0903], ["C", "2i", 0.3272, 0.1853, 0.3668], ["C", "2i", 0.3285, 0.9696, 0.835], ["C", "2i", 0.4218, 0.1373, 0.8669], ["H", "2i", 0.0611, 0.1458, 0.7507], ["H", "2i", 0.0738, 0.2122, 0.5436], ["H", "2i", 0.1747, 0.4201, 0.5706], ["H", "2i", 0.2067, 0.4436, 0.0307], ["H", "2i", 0.2574, 0.6998, 0.8208], ["H", "2i", 0.2775, 0.295, 0.0891], ["H", "2i", 0.2839, 0.3148, 0.6545], ["H", "2i", 0.3117, 0.9413, 0.3681], ["H", "2i", 0.3074, 0.4183, 0.3541], ["H", "2i", 0.3365, 0.2351, 0.8549], ["H", "2i", 0.5123, 0.4446, 0.08], ["P", "2i", 0.0235, 0.5308, 0.2207], ["O", "2i", 0.0786, 0.6444, 0.3364], ["O", "2i", 0.1384, 0.4139, 0.8473], ["O", "2i", 0.2922, 0.524, 0.193], ["O", "2i", 0.4455, 0.8747, 0.8624], ["N", "2i", 0.0957, 0.647, 0.7766], ["N", "2i", 0.176, 0.8021, 0.0397], ["N", "2i", 0.3627, 0.825, 0.0819], ["Cl", "2i", 0.4148, 0.7492, 0.5453]], "relaxed_in": "r²SCAN+rVV10", "before_relaxation": {"source": "a measured one from the Crystallography Open Database", "space_group": "P-1", "cell": {"a": 5.927, "b": 8.999, "c": 13.598, "alpha": 106.55, "beta": 97.09, "gamma": 94.09}, "sites": [["C", "2i", 0.0075, 0.2381, 0.2588], ["C", "2i", 0.0088, 0.9797, 0.2761], ["C", "2i", 0.1008, 0.915, 0.7654], ["C", "2i", 0.1295, 0.3472, 0.6023], ["C", "2i", 0.2151, 0.0217, 0.3407], ["C", "2i", 0.2155, 0.2784, 0.3249], ["C", "2i", 0.2914, 0.4365, 0.0979], ["C", "2i", 0.3144, 0.1705, 0.3642], ["C", "2i", 0.3293, 0.9628, 0.8315], ["C", "2i", 0.4202, 0.123, 0.8605], ["H", "2i", 0.0599, 0.1223, 0.7404], ["H", "2i", 0.0722, 0.285, 0.5324], ["H", "2i", 0.2052, 0.4447, 0.6016], ["H", "2i", 0.2123, 0.4771, 0.0469], ["H", "2i", 0.223, 0.684, 0.815], ["H", "2i", 0.2354, 0.3288, 0.0845], ["H", "2i", 0.236, 0.2926, 0.6339], ["H", "2i", 0.2851, 0.9496, 0.3677], ["H", "2i", 0.2879, 0.3795, 0.3426], ["H", "2i", 0.3375, 0.1993, 0.8445], ["H", "2i", 0.4523, 0.4454, 0.0944], ["P", "2i", 0.0023, 0.5249, 0.2235], ["O", "2i", 0.0573, 0.6242, 0.3394], ["O", "2i", 0.1596, 0.4169, 0.8418], ["O", "2i", 0.2524, 0.5241, 0.1999], ["O", "2i", 0.4433, 0.8678, 0.8597], ["N", "2i", 0.0945, 0.6519, 0.7814], ["N", "2i", 0.1884, 0.8266, 0.0468], ["N", "2i", 0.3698, 0.8455, 0.0886], ["Cl", "2i", 0.4288, 0.7722, 0.5511]]}}, "measured": ["The calculation began from the structure of COD 7154756 (Pramanik and Rastogi, Organic & biomolecular chemistry, 2015, doi:10.1039/c5ob01975c)."], "notes_on_the_results": {"notes": ["DFT reaches this structure both by itself and after a learned potential has taken the relaxation's first steps. No distortion of lower symmetry was looked for, except any that an order of spins or orbitals brings, so the crystal may be unstable against one.", "Its volume ends 8% smaller than in the measured structure from which it began. The calculation leaves out thermal and zero-point expansion.", "The strongest bonds, judged by their lengths, form separate C₁₀H₁₁PO₄N₃Cl groups, and the shortest contact between those is H–O at 2.06 Å. Between atoms other than H it is O–N at 3.08 Å.", "No moments survive from a start with parallel spins.", "The band gap is indirect, from the zone-boundary point k = (0, 0, 0.5) to the zone-boundary point k = (0.5, 0, −0.5). The least direct gap lies at a point near k = (−0.38, 0.15, 0.2). Here k is in the reciprocal axes of the conventional cell."]}, "run_times": {"relaxation_and_ground_state": ["The learned potential PET-MAD, first guess at the structure, which DFT may not use (60 atoms): 47 s on 4 vCPUs (AMD EPYC).", "r²SCAN+rVV10 single point, 2 runs (60 atoms, 16 k-points, spin-polarised): 17 to 32 s each on 16 vCPUs (Intel Xeon).", "r²SCAN+rVV10 relaxation, 5 runs (60 atoms): from 19 s (12 k-points, 2 steps) to 52 s (16 k-points, 17 steps) on 16 vCPUs, summing to 2.6 min.", "r²SCAN+rVV10 single point with band energies, 3 runs (60 atoms, 24 k-points): from 13 s (bands at 15 k-points) to 60 s (bands at 104 k-points) on 16 vCPUs (Intel Xeon), summing to 1.7 min.", "Together these used 86 vCPU-minutes."]}}